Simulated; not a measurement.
{"formula": "La3Ir2Cu2Si4", "space_group": "Immm", "property": "orbital make-up of the electronic states", "method": {"name": "r²SCAN, with Löwdin's projections of the states", "program": "our DFT code", "known_error": "In our tests on 61 crystals, our DFT code and VASP agreed within 0.05 eV on a centre and 1 point on a share nine times in ten, but another choice of orbitals often changes a share by 10 to 60% of itself, and typically moves a centre by 0.1 eV, or by 0.3 for an early metal's d and 0.7 for a metal's p."}, "notes": ["Our DFT code projects the states on free atoms' orbitals, made orthogonal by Löwdin's method, and our own script averages over energy, so counts and shares are approximate.", "A shell's centre is the mean energy of the middle 80% of its filled states, over all its element's atoms, and its marks are the means around their 10% and 90% points. Its count includes its share of the bonds, so a formally empty shell has one too.", "Energies are from the Fermi level, and states are counted down to −12 eV, or −17 for La 5d and Si 3p. A shell may have gaps between its marks, so its centre is a mean and needn't be a level. Weight in a distant band can pull a mark far out, and the centre too.", "Densities of states are of both spins, and are converged to about 5%, except beside narrow peaks and in dips. Those at the Fermi level are averaged over about 0.1 eV, so beside a steep edge they take in its tail.", "The rest of the states lies in shells that aren't named, such as most elements' outer s, or in no orbital, as between the atoms. Most metals' empty p shells aren't projected on, so their neighbours' counts and shares take in part of that weight.", "The d shell of La is wide enough to take in part of the neighbours' states, so its weight in the filled states and at the Fermi level can be too high.", "The f shell of La is empty in the free atom, so its count is mixed in from other states, and its weight in the filled states and at the Fermi level depends much on the projection.", "These states are calculated without spin–orbit coupling, which would split Ir 5d."], "structure": {"cell": {"a": 4.144, "b": 4.213, "c": 24.47}, "sites": [["La", "2a", 0, 0, 0], ["La", "4j", 0.5, 0, 0.1467], ["Ir", "4i", 0, 0, 0.2492], ["Cu", "4j", 0.5, 0, 0.4025], ["Si", "4i", 0, 0, 0.4502], ["Si", "4j", 0.5, 0, 0.3016]], "relaxed_in": "r²SCAN", "starting_structure": "a calculated one from the Open Quantum Materials Database"}, "values": {"filled_shells": {"La 5d": {"electrons_per_atom": 2.3, "centre_eV": -2.52, "lower_mark_eV": -7.5, "upper_mark_eV": -0.3}, "La 4f": {"electrons_per_atom": 0.2, "centre_eV": -2.02, "lower_mark_eV": -5.2, "upper_mark_eV": -0.3}, "Ir 5d": {"electrons_per_atom": 8.0, "centre_eV": -3.55, "lower_mark_eV": -6.0, "upper_mark_eV": -1.7}, "Cu 3d": {"electrons_per_atom": 9.7, "centre_eV": -3.46, "lower_mark_eV": -4.1, "upper_mark_eV": -2.7}, "Si 3p": {"electrons_per_atom": 3.0, "centre_eV": -3.19, "lower_mark_eV": -6.6, "upper_mark_eV": -0.7}}, "states_at_the_fermi_level_per_eV_per_atom": 0.55, "mean_states_per_eV_per_atom_in_ranges_from_the_fermi_level": {"−1.5 to 0 eV": 0.54, "−0.3 to 0 eV": 0.49, "0 to 0.3 eV": 0.5, "0 to 1.5 eV": 0.48}, "shares_at_the_fermi_level_percent": {"La 5d": 52, "Si 3p": 18, "Ir 5d": 9, "La 4f": 4, "Cu 3d": 4, "the rest": 13}, "states_at_the_fermi_level_per_eV_per_atom_of_its_element": {"La 5d": 1.06, "La 4f": 0.081, "Ir 5d": 0.27, "Cu 3d": 0.12, "Si 3p": 0.27}}, "ground_state": {"method": "r²SCAN", "program": "our DFT code", "energy_above_hull_meV_per_atom": 0, "magnetic_order": "none"}, "notes_on_the_results": {"notes": ["Within 1.5 eV of the Fermi level the density of states, per eV and atom and averaged over about 0.1 eV, is highest (0.70) at −1.40 eV. Within 1.5 eV of the Fermi level it is lowest (0.34) at +0.85 eV."]}, "run_times": {"this_property": ["Our DFT code, r²SCAN single point with density of states (11 atoms, 9×9×9 k-mesh, 16×16×16 k-mesh for the density of states): 71 s on 16 vCPUs (AMD EPYC)."]}}